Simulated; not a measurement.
{"formula": "Cu2ZnAl", "space_group": "Fm-3m", "property": "plasma frequency and Fermi velocity", "method": {"name": "r²SCAN", "program": "The DFT code and BoltzTraP2 26.3.1", "known_error": "In our tests on 28 metals, its plasma frequencies missed the measured ones by 13% in the median and were mostly too high, most of all in the magnets Fe and FeSn, at 1.7 and 2.6 times the measured."}, "notes": ["BoltzTraP2 interpolated the bands from 328 irreducible k-points. The sums over the Fermi surface are at 300 K, without spin–orbit coupling. The plasma frequency is Drude's, unscreened. All electrons are taken to have one mean free path λ, which isn't calculated. Correlations that make electrons heavier are left out."], "values": {"plasma_frequency_eV": 8.51, "rms_fermi_velocity_1e5_m_per_s": 14.2, "resistivity_times_mean_free_path_1e-16_ohm_m2": 9.66}, "structure": {"cell": {"a": 5.868}, "sites": [["Cu", "8c", 0.25, 0.25, 0.25], ["Zn", "4a", 0, 0, 0], ["Al", "4b", 0.5, 0.5, 0.5]], "relaxed_in": "r²SCAN", "starting_structure": "a calculated one from the Materials Project"}, "ground_state": {"method": "r²SCAN", "program": "dft", "energy_above_hull_meV_per_atom": 12, "magnetic_order": "none"}, "notes_on_the_results": {"notes": ["On their own k-mesh, these sums have 0.17 states per eV and atom at the Fermi level."]}, "run_times": {"this_property": ["r²SCAN single point with band energies, 5 runs (4 atoms, 1,024 k-points): from 5 s (bands at 56 k-points) to 10 s (bands at 320 k-points) on 4 vCPUs (AMD EPYC), summing to 40 s.", "BoltzTraP2, band interpolation and Boltzmann transport, 3 runs (4 atoms, 3 bands): from 6 s (56 irreducible k-points) to 8 s (328 irreducible k-points) on 4 vCPUs (AMD EPYC), summing to 20 s.", "Together these used 4.0 vCPU-minutes."]}}